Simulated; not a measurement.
{"series": "Responses to fields and strains: Al0.67Sc0.33N with 4 X on cation sites, in a cell of 48 formula units, as a film at +2% strain", "what_changes": "the element X", "about": "These values are gathered from the members' own records, and the series may have further members that aren't given here. A pair of members is compared in the methods that have both. The methods disagree on it if two put it in opposite orders, each by more than any stated margin, and it's otherwise too close to tell if one is within that margin. Signs are counted likewise. A percentage is null where the mean size is within the margin. Agreement between methods doesn't show that they're right.", "quantities": [{"quantity": "the wurtzite phase's static permittivity along c", "methods_and_checks": ["DFT, for one domain at 0 K, from structures that the learned potential PET-MAD proposed. Each functional has its own relaxations. Against measurements, the static permittivity of stress-free cells in r²SCAN+rVV10 had errors of −35 to +15% (9 values) in AlN and its alloys."], "members": [{"member": "B", "r²SCAN+rVV10": 17.77, "r²SCAN": 17.91, "PBEsol": 19.94, "LDA": 19.63}, {"member": "Y", "r²SCAN+rVV10": 16.05, "r²SCAN": 15.92, "PBEsol": 17.81, "LDA": 17.76}, {"member": "La", "r²SCAN+rVV10": 16.6, "r²SCAN": 16.6, "PBEsol": 18.05, "LDA": 17.81}, {"member": "Ga", "r²SCAN+rVV10": 15.13, "r²SCAN": 15.01, "PBEsol": 16.56, "LDA": 16.49}], "agreement": {"margin": 0.05, "all methods": {"on_each_member's_sign": {"agree": 4, "disagree": 0}, "on_each_pair's_order": {"agree": 5, "disagree": 0, "too_close_to_tell": 1}}, "r²SCAN against r²SCAN+rVV10": {"on_each_member's_sign": {"agree": 4, "disagree": 0}, "on_each_pair's_order": {"agree": 6, "disagree": 0}, "mean_difference": -0.0275, "mean_absolute_difference_as_percent_of_the_mean_size": 0.6, "mean_absolute_difference_in_changes_between_members_as_percent_of_their_mean_size": 11.0}, "PBEsol against r²SCAN+rVV10": {"on_each_member's_sign": {"agree": 4, "disagree": 0}, "on_each_pair's_order": {"agree": 6, "disagree": 0}, "mean_difference": 1.7, "mean_absolute_difference_as_percent_of_the_mean_size": 10.4, "mean_absolute_difference_in_changes_between_members_as_percent_of_their_mean_size": 29.9}, "LDA against r²SCAN+rVV10": {"on_each_member's_sign": {"agree": 4, "disagree": 0}, "on_each_pair's_order": {"agree": 5, "disagree": 0, "too_close_to_tell": 1}, "mean_difference": 1.53, "mean_absolute_difference_as_percent_of_the_mean_size": 9.4, "mean_absolute_difference_in_changes_between_members_as_percent_of_their_mean_size": 27.2}}}, {"quantity": "the wurtzite phase's e33, in C/m²", "methods_and_checks": ["DFT, for one domain at 0 K, from structures that the learned potential PET-MAD proposed. Each functional has its own relaxations. Against measurements, the constants e of stress-free cells in r²SCAN+rVV10 had errors of −13 to +24% (14 values) in AlN and its alloys."], "members": [{"member": "B", "r²SCAN+rVV10": 2.99, "r²SCAN": 2.81, "PBEsol": 3.36, "LDA": 3.6}, {"member": "Y", "r²SCAN+rVV10": 3.32, "r²SCAN": 3.2, "PBEsol": 3.66, "LDA": 3.86}, {"member": "La", "r²SCAN+rVV10": 2.94, "r²SCAN": 2.86, "PBEsol": 3.15, "LDA": 3.25}, {"member": "Ga", "r²SCAN+rVV10": 3.22, "r²SCAN": 3.1, "PBEsol": 3.47, "LDA": 3.67}], "agreement": {"margin": 0.015, "all methods": {"on_each_member's_sign": {"agree": 4, "disagree": 0}, "on_each_pair's_order": {"agree": 5, "disagree": 1}}, "r²SCAN against r²SCAN+rVV10": {"on_each_member's_sign": {"agree": 4, "disagree": 0}, "on_each_pair's_order": {"agree": 5, "disagree": 1}, "mean_difference": -0.125, "mean_absolute_difference_as_percent_of_the_mean_size": 4.0, "mean_absolute_difference_in_changes_between_members_as_percent_of_their_mean_size": 21.9}, "PBEsol against r²SCAN+rVV10": {"on_each_member's_sign": {"agree": 4, "disagree": 0}, "on_each_pair's_order": {"agree": 6, "disagree": 0}, "mean_difference": 0.292, "mean_absolute_difference_as_percent_of_the_mean_size": 9.4, "mean_absolute_difference_in_changes_between_members_as_percent_of_their_mean_size": 41.6}, "LDA against r²SCAN+rVV10": {"on_each_member's_sign": {"agree": 4, "disagree": 0}, "on_each_pair's_order": {"agree": 6, "disagree": 0}, "mean_difference": 0.477, "mean_absolute_difference_as_percent_of_the_mean_size": 15.3, "mean_absolute_difference_in_changes_between_members_as_percent_of_their_mean_size": 72.3}}}, {"quantity": "the wurtzite phase's d33 with its plane clamped, in pm/V", "methods_and_checks": ["DFT, for one domain at 0 K, from structures that the learned potential PET-MAD proposed. Each functional has its own relaxations. Against measurements, the constants d of stress-free cells in r²SCAN+rVV10 had errors of −22 to +28% (9 values) in AlN and its alloys."], "members": [{"member": "B", "r²SCAN+rVV10": 18.31, "r²SCAN": 17.0, "PBEsol": 24.47, "LDA": 25.55}, {"member": "Y", "r²SCAN+rVV10": 21.48, "r²SCAN": 20.27, "PBEsol": 28.09, "LDA": 29.03}, {"member": "La", "r²SCAN+rVV10": 16.44, "r²SCAN": 15.95, "PBEsol": 19.77, "LDA": 19.51}, {"member": "Ga", "r²SCAN+rVV10": 19.33, "r²SCAN": 18.25, "PBEsol": 24.29, "LDA": 25.16}], "agreement": {"margin": 0.05, "all methods": {"on_each_member's_sign": {"agree": 4, "disagree": 0}, "on_each_pair's_order": {"agree": 5, "disagree": 1}}, "r²SCAN against r²SCAN+rVV10": {"on_each_member's_sign": {"agree": 4, "disagree": 0}, "on_each_pair's_order": {"agree": 6, "disagree": 0}, "mean_difference": -1.02, "mean_absolute_difference_as_percent_of_the_mean_size": 5.4, "mean_absolute_difference_in_changes_between_members_as_percent_of_their_mean_size": 16.0}, "PBEsol against r²SCAN+rVV10": {"on_each_member's_sign": {"agree": 4, "disagree": 0}, "on_each_pair's_order": {"agree": 5, "disagree": 1}, "mean_difference": 5.26, "mean_absolute_difference_as_percent_of_the_mean_size": 27.9, "mean_absolute_difference_in_changes_between_members_as_percent_of_their_mean_size": 68.4}, "LDA against r²SCAN+rVV10": {"on_each_member's_sign": {"agree": 4, "disagree": 0}, "on_each_pair's_order": {"agree": 5, "disagree": 1}, "mean_difference": 5.92, "mean_absolute_difference_as_percent_of_the_mean_size": 31.4, "mean_absolute_difference_in_changes_between_members_as_percent_of_their_mean_size": 92.0}}}, {"quantity": "the wurtzite phase's thickness coupling kt², in %", "methods_and_checks": ["DFT, for one domain at 0 K, from structures that the learned potential PET-MAD proposed. Each functional has its own relaxations. Against measurements, the coupling of stress-free cells in r²SCAN+rVV10 had errors of −4 to +94% (7 values) in AlN and its alloys."], "members": [{"member": "B", "r²SCAN+rVV10": 25.8, "r²SCAN": 23.2, "PBEsol": 31.8, "LDA": 34.6}, {"member": "Y", "r²SCAN+rVV10": 33.4, "r²SCAN": 31.5, "PBEsol": 39.5, "LDA": 41.6}, {"member": "La", "r²SCAN+rVV10": 24.8, "r²SCAN": 23.7, "PBEsol": 28.0, "LDA": 28.7}, {"member": "Ga", "r²SCAN+rVV10": 31.7, "r²SCAN": 29.8, "PBEsol": 36.5, "LDA": 38.7}], "agreement": {"margin": 0.15, "all methods": {"on_each_member's_sign": {"agree": 4, "disagree": 0}, "on_each_pair's_order": {"agree": 5, "disagree": 1}}, "r²SCAN against r²SCAN+rVV10": {"on_each_member's_sign": {"agree": 4, "disagree": 0}, "on_each_pair's_order": {"agree": 5, "disagree": 1}, "mean_difference": -1.88, "mean_absolute_difference_as_percent_of_the_mean_size": 6.5, "mean_absolute_difference_in_changes_between_members_as_percent_of_their_mean_size": 14.2}, "PBEsol against r²SCAN+rVV10": {"on_each_member's_sign": {"agree": 4, "disagree": 0}, "on_each_pair's_order": {"agree": 6, "disagree": 0}, "mean_difference": 5.03, "mean_absolute_difference_as_percent_of_the_mean_size": 17.4, "mean_absolute_difference_in_changes_between_members_as_percent_of_their_mean_size": 31.2}, "LDA against r²SCAN+rVV10": {"on_each_member's_sign": {"agree": 4, "disagree": 0}, "on_each_pair's_order": {"agree": 6, "disagree": 0}, "mean_difference": 6.98, "mean_absolute_difference_as_percent_of_the_mean_size": 24.1, "mean_absolute_difference_in_changes_between_members_as_percent_of_their_mean_size": 50.2}}}, {"quantity": "the wurtzite phase's C33, in GPa", "methods_and_checks": ["DFT, for one domain at 0 K, from structures that the learned potential PET-MAD proposed. Each functional has its own relaxations. Against measurements, the stiffness of stress-free cells in r²SCAN+rVV10 had errors of −16 to +14% (19 values) in AlN and its alloys."], "members": [{"member": "B", "r²SCAN+rVV10": 164.0, "r²SCAN": 166.0, "PBEsol": 137.0, "LDA": 141.0}, {"member": "Y", "r²SCAN+rVV10": 155.0, "r²SCAN": 158.0, "PBEsol": 130.0, "LDA": 133.0}, {"member": "La", "r²SCAN+rVV10": 179.0, "r²SCAN": 180.0, "PBEsol": 159.0, "LDA": 167.0}, {"member": "Ga", "r²SCAN+rVV10": 166.0, "r²SCAN": 170.0, "PBEsol": 143.0, "LDA": 146.0}], "agreement": {"margin": 1.5, "all methods": {"on_each_member's_sign": {"agree": 4, "disagree": 0}, "on_each_pair's_order": {"agree": 6, "disagree": 0}}, "r²SCAN against r²SCAN+rVV10": {"on_each_member's_sign": {"agree": 4, "disagree": 0}, "on_each_pair's_order": {"agree": 6, "disagree": 0}, "mean_difference": 2.5, "mean_absolute_difference_as_percent_of_the_mean_size": 1.5, "mean_absolute_difference_in_changes_between_members_as_percent_of_their_mean_size": 13.5}, "PBEsol against r²SCAN+rVV10": {"on_each_member's_sign": {"agree": 4, "disagree": 0}, "on_each_pair's_order": {"agree": 6, "disagree": 0}, "mean_difference": -23.8, "mean_absolute_difference_as_percent_of_the_mean_size": 14.3, "mean_absolute_difference_in_changes_between_members_as_percent_of_their_mean_size": 31.1}, "LDA against r²SCAN+rVV10": {"on_each_member's_sign": {"agree": 4, "disagree": 0}, "on_each_pair's_order": {"agree": 6, "disagree": 0}, "mean_difference": -19.2, "mean_absolute_difference_as_percent_of_the_mean_size": 11.6, "mean_absolute_difference_in_changes_between_members_as_percent_of_their_mean_size": 47.3}}}]}